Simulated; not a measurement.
{"formula": "BaCaMgSb2", "space_group": "Cmc2_1", "property": "piezoelectric response", "method": {"name": "r²SCAN+rVV10, from the Berry phases and stresses of strained cells, the Born charges and the vibrations at Γ, at 0 K, with the response to a field in r²SCAN", "program": "dft", "known_error": "In our tests of r²SCAN on three crystals like wurtzite, d₃₃ was 2 to 20% from the measured one, and a soft crystal's coefficients, or those whose electrons' and atoms' parts largely cancel, can be much further off."}, "notes": ["The coefficients are the independent ones of one domain, in Voigt's notation, with x along a and y in the plane of a and b. e is for a held strain, and d for a free crystal. Both change sign in the inverted crystal.", "The values leave out spin–orbit coupling.", "The remaining notes are on the crystal's structure and ground state.", "Without spin–orbit coupling, a narrow gap in r²SCAN+rVV10 of a compound of Sb, Te, Hg or Tl can be too wide as well as too narrow."], "structure": {"cell": {"a": 4.768, "b": 18.712, "c": 7.408}, "sites": [["Ba", "4a", 0, 0.1978, 0], ["Ca", "4a", 0, 0.0208, 0.2875], ["Mg", "4a", 0, 0.4068, 0.117], ["Sb", "4a", 0, 0.1643, 0.5167], ["Sb", "4a", 0, 0.4425, 0.5036]], "relaxed_in": "r²SCAN+rVV10", "starting_structure": "a guess, made by putting other elements into another crystal's structure, and relaxing or resizing it with learned potentials"}, "values": {"largest_longitudinal_e_C_per_m2": 0.28, "largest_longitudinal_d_pC_per_N": 6.9, "largest_shear_d_pC_per_N": 12.8, "size_of_hydrostatic_d_pC_per_N": 0.3, "largest_longitudinal_g_mV_m_per_N": 44.6, "largest_thickness_coupling_k2_percent": 0.9, "largest_shear_thickness_coupling_k2_percent": 2.3, "largest_clamped_film_e31f_C_per_m2": 0.46, "largest_harvesting_figure_GPa": 1.4, "e_C_per_m2": {"e15": 0.08, "e24": 0.21, "e31": -0.09, "e32": 0.41, "e33": -0.23}, "d_pC_per_N": {"d15": 3.0, "d24": 11.4, "d31": -3.3, "d32": 8.4, "d33": -4.8}, "elastic_constants_GPa": {"C11": 83.5, "C12": 34.0, "C13": 21.0, "C22": 70.1, "C23": 14.6, "C33": 58.8, "C44": 18.3, "C55": 26.8, "C66": 38.5}}, "ground_state": {"method": "r²SCAN+rVV10", "program": "dft", "energy_above_hull_meV_per_atom": 0, "magnetic_order": "none"}, "notes_on_the_results": {"notes": ["The longitudinal e is largest in size along (x, y, z) = (0.00, 0.86, 0.51), at +0.28 C/m². Of that, +0.03 comes from the electrons with the atoms held, and +0.25 from the atoms' shifts, to which the vibration at 102 cm⁻¹ (53% Sb and 46% Ba, by kinetic energy) gives +0.14.", "A plate's most nearly longitudinal thickness vibration has a coupling k² of up to 0.9%, with the plate's normal along (x, y, z) = (0.00, 0.83, 0.56). Along it, the static permittivity with the cell held is 17.1, and the stiffness against stretching is 61 GPa. A shear thickness vibration's k² is up to 2.3%, with the normal along (x, y, z) = (0.00, 0.49, 0.87). Its motion is along (x, y, z) = (0.00, 0.88, −0.48), with an e of 0.29 C/m² in size and a stiffness at zero field of 23.2 GPa. The static permittivity along that normal is 17.4.", "In a film that its substrate holds in the plane, the transverse coefficient e₃₁,f, which is the charge on its faces for a stretch in the plane, is up to 0.46 C/m² in size, with the film's normal along c. With that normal, e₃₁,f is +0.46 C/m² for a stretch along (x, y, z) = (0.00, 1.00, 0.00), against −0.01 for one across that. Of the +0.46, +0.03 comes from the electrons with the atoms held, and +0.43 from the atoms' shifts, to which the vibration at 58 cm⁻¹ (65% Ba and 27% Sb, by kinetic energy) gives +0.27. The harvesting figure e₃₁,f²/ε is up to 1.4 GPa, with the normal along c, where the film's relative permittivity is 17.7.", "In size, the largest longitudinal d is 6.9 pC/N, along (x, y, z) = (0.00, 0.85, 0.52). The largest voltage coefficient g of a plate with electrodes on its faces, which is d over the free crystal's permittivity, both along its normal, is 44.6 mV m/N, along (x, y, z) = (0.00, 0.86, 0.51). The largest shear coefficient of any cut is 12.8 pC/N in size, with the field along (x, y, z) = (0.00, 0.51, 0.86), and the shear in a plane that contains the field. The hydrostatic coefficient, which is the polarisation that an equal pressure on all sides gives, is 0.3 pC/N in size. For a field along the polar axis, in whichever sense gives the larger result, the least of the three principal strain coefficients is −4.8 pC/N."]}, "run_times": {"this_property": ["r²SCAN+rVV10 finite-difference Γ-point phonons with their ground state (10 atoms, 80 k-points): 1.7 min on 16 vCPUs (AMD EPYC).", "r²SCAN DFPT permittivity and Born charges with their ground state (10 atoms, 80 k-points, 270-point k-mesh for the density and further k-points of its own for the field's response): 1.8 min on 16 vCPUs (AMD EPYC).", "r²SCAN+rVV10 single point with Berry-phase polarisation, 7 runs (10 atoms, 600 k-points): 23 to 44 s each on 16 vCPUs (AMD EPYC), summing to 4.2 min.", "Together these used 2.0 vCPU-hours."]}}